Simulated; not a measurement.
{"formula": "Y4AgSe3", "space_group": "Cmmm", "property": "orbital make-up of the electronic states", "method": {"name": "r²SCAN, with Löwdin's projections of the states", "program": "our DFT code", "known_error": "In our tests on 61 crystals, our DFT code and VASP agreed within 0.05 eV on a centre and 1 point on a share nine times in ten, but another choice of orbitals often changes a share by 10 to 60% of itself, and typically moves a centre by 0.1 eV, or by 0.3 for an early metal's d and 0.7 for a metal's p."}, "notes": ["Our DFT code projects the states on free atoms' orbitals, made orthogonal by Löwdin's method, and our own script averages over energy, so counts and shares are approximate.", "A shell's centre is the mean energy of the middle 80% of its filled states, over all its element's atoms, and its marks are the means around their 10% and 90% points. Its count includes its share of the bonds, so a formally empty shell has one too.", "Energies are from the Fermi level, and states are counted down to −12 eV, or −17 for Y 4d and Se 4p. A shell may have gaps between its marks, so its centre is a mean and needn't be a level. Weight in a distant band can pull a mark far out, and the centre too.", "Densities of states are of both spins, and are converged to about 5%, except beside narrow peaks and in dips. Those at the Fermi level are averaged over about 0.1 eV, so beside a steep edge they take in its tail.", "The rest of the states lies in shells that aren't named, such as most elements' outer s, or in no orbital, as between the atoms. Most metals' empty p shells aren't projected on, so their neighbours' counts and shares take in part of that weight.", "The d shell of Y is wide enough to take in part of the neighbours' states, so its weight in the filled states and at the Fermi level can be too high.", "These states are calculated without spin–orbit coupling, which would split Se 4p."], "values": {"filled_shells": {"Ag 4d": {"electrons_per_atom": 9.7, "centre_eV": -5.58, "lower_mark_eV": -5.8, "upper_mark_eV": -5.1}, "Y 4d": {"electrons_per_atom": 2.2, "centre_eV": -2.91, "lower_mark_eV": null, "upper_mark_eV": -0.2}, "Se 4p": {"electrons_per_atom": 4.6, "centre_eV": -4.86, "lower_mark_eV": -6.0, "upper_mark_eV": -3.9}}, "states_at_the_fermi_level_per_eV_per_atom": 0.64, "mean_states_per_eV_per_atom_in_ranges_from_the_fermi_level": {"−1.5 to 0 eV": 0.42, "−0.3 to 0 eV": 0.55, "0 to 0.3 eV": 0.45, "0 to 1.5 eV": 0.53}, "shares_at_the_fermi_level_percent": {"Y 4d": 77, "Se 4p": 6, "Ag 4d": 1, "the rest": 16}, "states_at_the_fermi_level_per_eV_per_atom_of_its_element": {"Ag 4d": 0.051, "Y 4d": 0.99, "Se 4p": 0.1}}, "structure": {"cell": {"a": 8.353, "b": 11.659, "c": 4.038}, "sites": [["Ag", "2a", 0, 0, 0], ["Y", "4h", 0.2487, 0, 0.5], ["Y", "4i", 0, 0.2498, 0], ["Se", "2b", 0.5, 0, 0], ["Se", "4f", 0.25, 0.25, 0.5]], "relaxed_in": "r²SCAN", "starting_structure": "a calculated one from the Alexandria database"}, "ground_state": {"method": "r²SCAN", "program": "our DFT code", "energy_above_hull_meV_per_atom": 31, "magnetic_order": "none"}, "notes_on_the_results": {"notes": ["Part of Y 4d lies far down, among the s bands, which pull its lower mark down to −8.7 eV, so that isn't given as a value.", "Within 1.5 eV of the Fermi level the density of states, per eV and atom and averaged over about 0.1 eV, is highest (0.71) at the upper end of that range. Unaveraged, it is under 0.002, as in a gap or a very light band, from about −2.77 to −1.32 eV."]}, "run_times": {"this_property": ["Our DFT code, r²SCAN single point with density of states (8 atoms, 324 k-points, 1,600-point k-mesh for the density of states): 28 s on 16 vCPUs (AMD EPYC)."]}}